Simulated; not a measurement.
{"series": "The residual resistivity of Ru2Al3 (Os2Al3 type) with vacancies on sites of Ru", "what_changes": "their number", "about": "These values are gathered from the members' own records, and the series may have further members that aren't given here. A pair of members is compared in the methods that have both. The methods disagree on it if two put it in opposite orders, each by more than any stated margin, and it's otherwise too close to tell if one is within that margin. Signs are counted likewise. A percentage is null where the mean size is within the margin. Agreement between methods doesn't show that they're right.", "quantities": [{"quantity": "the residual resistivity, in µΩ·cm", "methods_and_checks": ["The Kubo–Greenwood formula on plane-wave DFT in VASP, with our own extrapolation from an added scattering rate η to none, in three random supercells of about 200 sites, with their atoms at rest after relaxations by a learned potential and then PBEsol. The cells' scatter leaves a value unsure by several per cent or more, in all the methods alike, so close members' order is unsure. We didn't calculate whether a crystal would hold so much disorder. We compared about 680 of our results with about 3 defects for each 100 sites, in PBEsol, with the dilute limit by another method and program, which they needn't match exactly. In hosts with ample carriers, about 530 defects with no spin gave a median of 0.99 times that limit, with four fifths between 0.78 and 1.22 times, and all between 0.3 and 2.5. Another 70 weak scatterers, whose limit is under 5 µΩ·cm, gave 0.8 to 2.3 times, and 34 that were run with spin 0.2 to 1.9. In semimetals and other hosts with few carriers, 46 gave 0.1 to 3.3 times. That leaves out the cases that we call unresolved and ten whose guests lay in another place, and no larger amount was compared. The functionals share these errors, so their spread is no bound on them. This method narrowly passed its lab check on crystals. r²SCAN (or PBEsol, for three with moments) was off by a factor of 1.32 on average, where our limit for passing is 1.35, against the measured residual resistivities of 21 crystals with 2 to 26% of vacancies or solutes. It gave 0.6 to 1.3 times the measured value, but 3.5 times for one nitride whose perfect crystal is unstable. It put in the right order all ten pairs that differ only in amount, and whose measured values differ by over 20%. None had interstitials or exchanged atoms, and none was of NiAl, TiN, Ru, Mo, Rh or Ir."], "members": [{"member": "3.0 for each 100 of all its sites, which is 8% of its Ru sites", "r²SCAN": 67.2, "PBEsol": 64.8, "LDA": 64.9}, {"member": "6.0 for each 100 of all its sites, which is 15% of its Ru sites", "r²SCAN": 117.0, "PBEsol": 115.0, "LDA": 114.0}, {"member": "12.0 for each 100 of all its sites, which is 30% of its Ru sites", "r²SCAN": 165.0, "PBEsol": 160.0, "LDA": 160.0}], "agreement": {"margin": 2.0, "all methods": {"on_each_member's_sign": {"agree": 3, "disagree": 0}, "on_each_pair's_order": {"agree": 3, "disagree": 0}}, "PBEsol against r²SCAN": {"on_each_member's_sign": {"agree": 3, "disagree": 0}, "on_each_pair's_order": {"agree": 3, "disagree": 0}, "mean_difference": -3.13, "mean_absolute_difference_as_percent_of_the_mean_size": 2.7, "mean_absolute_difference_in_changes_between_members_as_percent_of_their_mean_size": 3.1}, "LDA against r²SCAN": {"on_each_member's_sign": {"agree": 3, "disagree": 0}, "on_each_pair's_order": {"agree": 3, "disagree": 0}, "mean_difference": -3.43, "mean_absolute_difference_as_percent_of_the_mean_size": 2.9, "mean_absolute_difference_in_changes_between_members_as_percent_of_their_mean_size": 2.8}}}]}